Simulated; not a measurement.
{"formula": "BN", "space_group": "F-43m", "property": "the optical frequencies, with the atoms that move in each", "method": {"name": "lattice dynamics at Γ, starting from the crystal as relaxed in HSEsol", "program": "our DFT code", "run_in": "HSEsol", "as_run": ["Our DFT code calculated the vibrations at Γ by perturbation theory in HSEsol, for the relaxed crystal."], "in_general": "The harmonic frequencies at the zone centre of the primitive cell are calculated in the ground state's own method and magnetic order, for a metal or an insulator. They leave out the longitudinal shift, anharmonicity and the rest of the zone, so they can't show that a crystal is stable. Against 15 or more crystals' measurements, r²SCAN's and HSE06's highest frequency was typically 2 or 3% off, more if soft. Our DFT code gives the force constants, or VASP the forces on displaced atoms, from which our own scripts take them. The scripts impose the crystal's symmetry and the acoustic sum rule, and find the modes."}, "notes": ["Our DFT code calculated the vibrations at Γ by perturbation theory in HSEsol, for the relaxed crystal."], "values": {"lowest_optical_vibration_at_Γ_in_cm⁻¹": 1094, "highest_vibration_at_Γ_without_the_longitudinal_shift_in_cm⁻¹": 1094}, "structure": {"cell": {"a": 3.584}, "sites": [["B", "4a", 0, 0, 0], ["N", "4c", 0.25, 0.25, 0.25]], "relaxed_in": "HSEsol", "starting_structure": "a measured one from the Crystallography Open Database"}, "notes_on_the_results": {"notes": ["Optical vibrations at Γ in cm⁻¹: 1094 (×3). Its kinetic energy is 56% B and 44% N. In a polar crystal these are the transverse frequencies.", "Each element's frequency in cm⁻¹, if one of its atoms moved in every primitive cell, all in step, with the other atoms held, as a root mean square over sites and directions: B 822 and N 722. That leaves out the forces between an atom and its own copies, the nearest 2.5 Å away, so an atom that moved alone could be far faster. The root mean square of all the frequencies at Γ, with the three acoustic ones as zero, is 774 cm⁻¹."]}, "run_times": {"this_calculation": ["Our DFT code, HSEsol DFPT Γ-point phonons with their ground state (2 atoms, 9×9×9 k-mesh): 24 s on 16 vCPUs (Intel Xeon)."]}}